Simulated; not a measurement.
{"material": "Ba on Ga₂AsSb(001)", "family": "semiconductors under one contact", "design": {"semiconductor": "Ga2AsSb", "face": "(001)", "contact": "Ba"}, "name": "Ba on Ga₂AsSb(001)", "semiconductor": "Ga2AsSb", "semiconductor_face": "(001)", "contact": "Ba", "contact_structure": "bcc", "contact_space_group": "Im-3m", "spin": "none, so any magnetic order is left out", "terminating_element": null, "segregated_element": null, "method": "Periodic cells of alternating semiconductor and contact, each with two interfaces and its own orientation of the contact, which takes the strain. The learned potential PET-MAD chose each cell's endings and arrangement. Our DFT code then relaxed all but the semiconductor's middle in r²SCAN (PAW, 480 eV). A barrier joins r²SCAN's Fermi level to the bulk's HSE06 band edges through the electrostatic potential in that middle, with spin–orbit coupling in the valence edge. It and the interface energy are means of the cell's two interfaces. The interface energy is against the bulk semiconductor and the strained contact, whose strain energy is the learned potential's, at the chemical potentials given, which are in the middle of any range that is left free, and against the pure element for any added atoms. That with no reservoir has each cell at the potentials that favour it least, of those that the two crystals allow with the difference between the two mixed elements held as given. A relaxation has settled once its forces are under 0.12 eV/Å and the next step promises under 0.03 eV, or once they are under 0.35 eV/Å and two steps have gained under 0.03 eV.", "check_against_measurements": {"summary": "The calculated electron barriers were compared with 84 published values, for cleanly laid metals and a few silicides on 16 semiconductors, and their difference between two semiconductors under one contact was 0.42 eV off (root mean square), or 0.38 eV without two partly finished cases. Diamond, SiC, GaN and ZnO were then set aside, as their barriers had been 0.6 to 1.2 eV off in separate checks of changing the contact, and on the other eleven it was 0.30 eV off, against 0.58 eV for predicting none, with barriers that were 0.16 eV too low on average, and nearly 0.4 eV on ZnS, ZnTe and CdTe. The difference between two contacts on one III–V crystal was worse than predicting none, and so was that between two nitrides or other such compounds on Si or Ge. On Ge, counting a later comparison, six of the seven contacts that were calculated under 0.35 eV measure 0.49 to 0.60. The ordered alloys, InAs, GaSb, AlSb, AlP, BP, BAs, BeTe, CdSe, the polar faces of CdS, compound contacts on any of these but Si and Ge, hole barriers, interface energies and the effect of changing the face are unchecked.", "properties": {"electron barrier": {"bar": "missed, with an error in a change of 0.42 eV, against a bar of 0.40 and 1.50 for predicting no change, once two partly finished cases are counted", "least_change_taken_as_resolved": "0.45 eV"}}, "failed": {"a barrier's change between two contacts on one III–V crystal": "an error in a change of 0.22 eV, against a bar of 0.40 and 0.17 for predicting no change", "a barrier's change between two nitrides or other such compounds on Si or Ge": "an error in a change of 0.36 eV, against a bar of 0.40 and 0.26 for predicting no change"}}, "notes": ["arsenic's chemical potential is against its layers as r²SCAN relaxed them, which lie much further apart than in grey arsenic", "every interface is clean and at 0 K; the search lets the outer 3 to 4 Å of each crystal mix, which for a reactive metal can take up most or all of the contact, as that may be only 11 Å thick", "the search is short and can miss the lowest arrangement, and the barriers have no image lowering or band bending", "the k-mesh is shifted to leave out the zone's centre, so states at a band's very edge aren't sampled; a negative barrier means that the Fermi level lies in the band, and its size is rough", "VASP supplied the band edges' small steps from the k-mesh to the true extrema, and the spin–orbit shift", "the two mixed elements' chemical potentials differ as the energies of formation of GaAs and GaSb do, or as nearly as the contact allows", "Ga₂AsSb is an ordered crystal, which stands for the alloy with equal parts", "a parent compound's calculated gap is 0.2 to 0.4 eV too narrow, so this crystal's is probably narrower than the real alloy's"], "caution": "Some of these results are doubtful; see the notes after them.", "electron_barrier_eV": -0.03, "hole_barrier_eV": 0.44, "hse06_band_gap_eV": 0.41, "interface_energy_J_per_m2": -1.84, "interface_energy_with_no_reservoir_J_per_m2": -1.73, "values_are": "means over the cells", "cells_without_a_result": 0, "barrier_standard_error_eV": 0.14, "barrier_standard_error_is": "from the 0.14 eV by which such a contact's cells usually scatter", "chemical_potentials_against_the_elements_eV": {"Ga": -0.2, "As": -0.63, "Sb": -0.2, "Ba": 0.0}, "cells": [{"contact_face": "(110)", "contact_strains_percent": [0.9, -4.8], "area_angstrom2": 104.6, "formula": "As30Ba30Ga48Sb25", "electron_barrier_eV": -0.03, "hole_barrier_eV": 0.44, "interface_energy_J_per_m2": -1.84, "rough_electron_barriers_at_the_semiconductors_upper_and_lower_faces_from_the_field_in_its_middle_eV": [-0.09, 0.04], "k_mesh": [4, 2, 1], "largest_force_eV_per_angstrom": 0.111, "relaxation_settled": true, "thickest_mixed_layer_angstrom": 3.8, "contact_atoms": 30, "contact_atoms_over_3.6_angstrom_from_the_semiconductors": 7, "structure_from_the_learned_potential": {"lattice_angstrom": [[8.351, 0.0, 0.0], [0.0, 12.527, 0.0], [-0.216, 2.332, 41.205]], "species": ["As", "As", "As", "As", "As", "Ba", "Ba", "Ba", "As", "Ba", "Ba", "Ba", "Ga", "Ga", "Ga", "Ga", "Ga", "Ga", "Sb", "Sb", "Sb", "Sb", "Sb", "Sb", "Ga", "Ga", "Ga", "Ga", "Ga", "Ga", "As", "As", "As", "As", "As", "As", "Ga", "Ga", "Ga", "Ga", "Ga", "Ga", "Sb", "Sb", "Sb", "Sb", "Sb", "Sb", "Ga", "Ga", "Ga", "Ga", "Ga", "Ga", "As", "As", "As", "As", "As", "As", "Ga", "Ga", "Ga", "Ga", "Ga", "Ga", "Sb", "Sb", "Sb", "Sb", "Sb", "Sb", "Ga", "Ga", "Ga", "Ga", "Ga", "Ga", "As", "As", "As", "As", "As", "As", "Ga", "Ga", "Ga", "Ga", "Ga", "Ga", "Sb", "Sb", "Sb", "Sb", "Sb", "Sb", "Ga", "Ga", "Ga", "Ga", "Ga", "Ga", "As", "As", "As", "As", "As", "Ba", "Ba", "Ba", "Ba", "Ba", "Ba", "As", "Sb", "Ba", "Ba", "Ba", "Ba", "Ba", "Ba", "Ba", "Ba", "Ba", "Ba", "Ba", "Ba", "Ba", "Ba", "Ba", "Ba", "Ba", "Ba"], "cartesian_positions_angstrom": [[-0.231, 6.638, -16.679], [3.838, 6.855, -16.371], [6.151, 2.546, -16.005], [7.416, 10.745, -15.741], [2.126, 1.93, -15.597], [4.616, 11.869, -14.313], [-0.027, 4.244, -14.235], [4.059, 4.067, -14.05], [6.3, 1.754, -13.692], [8.258, 8.234, -13.646], [0.554, 0.107, -13.355], [4.226, 7.958, -13.361], [2.209, 10.149, -11.955], [6.277, 5.784, -11.968], [2.034, 5.867, -11.962], [6.319, 10.283, -11.874], [6.254, 3.247, -11.609], [2.001, 3.308, -11.388], [4.14, 2.125, -10.387], [0.103, 10.415, -10.318], [8.282, 2.113, -10.288], [4.21, 10.438, -10.28], [8.325, 6.216, -10.291], [4.168, 6.2, -10.298], [4.157, 12.547, -8.696], [4.197, 8.321, -8.688], [0.023, 8.318, -8.683], [4.157, 4.146, -8.649], [0.011, 12.499, -8.666], [8.344, 4.189, -8.611], [6.256, 0.015, -7.314], [6.246, 4.177, -7.269], [6.281, 8.342, -7.303], [2.091, 12.556, -7.29], [2.085, 4.188, -7.261], [2.105, 8.34, -7.301], [6.262, 10.434, -5.92], [6.264, 2.1, -5.906], [6.263, 6.266, -5.904], [2.09, 10.434, -5.917], [2.086, 2.115, -5.896], [2.089, 6.271, -5.899], [0.0, 10.439, -4.326], [8.351, 2.088, -4.326], [0.0, 6.264, -4.326], [4.176, 10.439, -4.326], [4.176, 2.088, -4.326], [4.176, 6.264, -4.326], [0.0, 0.0, -2.748], [8.351, 4.176, -2.748], [8.351, 8.351, -2.748], [4.176, 12.527, -2.748], [4.176, 4.176, -2.748], [4.176, 8.351, -2.748], [6.264, 0.0, -1.374], [6.264, 4.176, -1.374], [6.264, 8.351, -1.374], [2.088, 12.527, -1.374], [2.088, 4.176, -1.374], [2.088, 8.351, -1.374], [6.264, 10.439, 0.0], [6.264, 2.088, 0.0], [6.264, 6.264, 0.0], [2.088, 10.439, 0.0], [2.088, 2.088, 0.0], [2.088, 6.264, 0.0], [0.0, 10.439, 1.579], [8.351, 2.088, 1.579], [0.0, 6.264, 1.579], [4.176, 10.439, 1.579], [4.176, 2.088, 1.579], [4.176, 6.264, 1.579], [0.0, 0.0, 3.158], [8.351, 4.176, 3.158], [8.351, 8.351, 3.158], [4.176, 12.527, 3.158], [4.176, 4.176, 3.158], [4.176, 8.351, 3.158], [6.264, 0.0, 4.531], [6.264, 4.176, 4.531], [6.264, 8.351, 4.531], [2.088, 12.527, 4.531], [2.088, 4.176, 4.531], [2.088, 8.351, 4.531], [6.268, 10.437, 5.894], [6.246, 2.086, 5.9], [6.248, 6.271, 5.917], [2.115, 10.432, 5.888], [2.145, 2.093, 5.892], [2.142, 6.267, 5.921], [0.027, 2.035, 7.453], [0.024, 10.418, 7.46], [4.189, 10.416, 7.479], [4.183, 2.159, 7.527], [0.019, 6.319, 7.503], [4.192, 6.198, 7.567], [7.839, 4.156, 8.792], [4.213, -0.005, 9.005], [0.006, 12.478, 9.055], [4.213, 8.354, 9.09], [8.358, 8.406, 9.135], [3.803, 4.156, 9.271], [6.283, -0.01, 10.472], [2.125, 0.015, 10.549], [6.268, 4.158, 10.555], [2.126, 8.355, 10.618], [6.29, 8.353, 10.639], [0.076, 2.135, 11.794], [0.111, 6.14, 11.727], [4.226, 10.488, 11.995], [4.234, 2.097, 11.859], [8.295, 10.497, 12.007], [4.188, 6.164, 11.831], [2.102, 4.263, 13.743], [6.448, 0.691, 14.492], [0.508, 11.457, 16.257], [4.677, 11.14, 16.385], [3.996, 2.883, 15.953], [2.258, 7.014, 15.707], [8.221, 3.274, 15.884], [6.459, 7.424, 16.158], [2.268, 0.944, 19.786], [6.434, 1.026, 19.514], [5.07, 5.193, 19.474], [3.512, 9.23, 19.86], [0.922, 5.079, 19.614], [7.762, 9.262, 19.906], [3.856, 3.244, 23.323], [8.022, 3.001, 23.676], [5.724, 7.258, 23.274], [5.726, 11.173, 23.515], [1.747, 7.01, 23.506], [1.42, 11.393, 23.914]]}, "structure_relaxed_in_r2scan": {"lattice_angstrom": [[8.351, 0.0, 0.0], [0.0, 12.527, 0.0], [-0.317, 2.511, 41.338]], "species": ["As", "As", "As", "As", "As", "Ba", "Ba", "Ba", "As", "Ba", "Ba", "Ba", "Ga", "Ga", "Ga", "Ga", "Ga", "Ga", "Sb", "Sb", "Sb", "Sb", "Sb", "Sb", "Ga", "Ga", "Ga", "Ga", "Ga", "Ga", "As", "As", "As", "As", "As", "As", "Ga", "Ga", "Ga", "Ga", "Ga", "Ga", "Sb", "Sb", "Sb", "Sb", "Sb", "Sb", "Ga", "Ga", "Ga", "Ga", "Ga", "Ga", "As", "As", "As", "As", "As", "As", "Ga", "Ga", "Ga", "Ga", "Ga", "Ga", "Sb", "Sb", "Sb", "Sb", "Sb", "Sb", "Ga", "Ga", "Ga", "Ga", "Ga", "Ga", "As", "As", "As", "As", "As", "As", "Ga", "Ga", "Ga", "Ga", "Ga", "Ga", "Sb", "Sb", "Sb", "Sb", "Sb", "Sb", "Ga", "Ga", "Ga", "Ga", "Ga", "Ga", "As", "As", "As", "As", "As", "Ba", "Ba", "Ba", "Ba", "Ba", "Ba", "As", "Sb", "Ba", "Ba", "Ba", "Ba", "Ba", "Ba", "Ba", "Ba", "Ba", "Ba", "Ba", "Ba", "Ba", "Ba", "Ba", "Ba", "Ba", "Ba"], "cartesian_positions_angstrom": [[-0.145, 6.642, -16.77], [3.908, 6.579, -16.743], [6.39, 2.835, -16.204], [6.28, 10.694, -15.122], [2.134, 1.776, -14.968], [4.162, 12.382, -13.023], [0.04, 4.376, -14.11], [4.18, 4.298, -14.142], [6.329, 1.856, -14.008], [8.232, 8.291, -13.924], [0.187, -0.076, -12.969], [4.27, 8.232, -13.922], [2.093, 9.582, -11.887], [6.268, 6.008, -11.969], [2.086, 6.628, -12.005], [6.252, 9.405, -11.572], [6.293, 3.232, -11.694], [2.102, 3.2, -11.794], [4.175, 2.155, -10.364], [0.048, 10.334, -10.242], [8.387, 2.171, -10.331], [4.114, 10.336, -10.23], [8.376, 6.264, -10.313], [4.155, 6.269, -10.321], [4.18, 12.541, -8.73], [4.203, 8.264, -8.612], [-0.024, 8.268, -8.614], [4.144, 4.205, -8.678], [-0.004, 12.538, -8.73], [8.386, 4.216, -8.652], [6.262, -0.004, -7.33], [6.258, 4.17, -7.312], [6.265, 8.333, -7.225], [2.087, 12.544, -7.331], [2.094, 4.169, -7.258], [2.088, 8.329, -7.276], [6.263, 10.447, -5.909], [6.264, 2.086, -5.927], [6.263, 6.231, -5.898], [2.089, 10.443, -5.928], [2.087, 2.077, -5.908], [2.089, 6.26, -5.896], [0.0, 10.439, -4.326], [8.351, 2.088, -4.326], [0.0, 6.264, -4.326], [4.176, 10.439, -4.326], [4.176, 2.088, -4.326], [4.176, 6.264, -4.326], [0.0, 0.0, -2.748], [8.351, 4.176, -2.748], [8.351, 8.351, -2.748], [4.176, 12.527, -2.748], [4.176, 4.176, -2.748], [4.176, 8.351, -2.748], [6.264, 0.0, -1.374], [6.264, 4.176, -1.374], [6.264, 8.351, -1.374], [2.088, 12.527, -1.374], [2.088, 4.176, -1.374], [2.088, 8.351, -1.374], [6.264, 10.439, 0.0], [6.264, 2.088, 0.0], [6.264, 6.264, 0.0], [2.088, 10.439, 0.0], [2.088, 2.088, 0.0], [2.088, 6.264, 0.0], [0.0, 10.439, 1.579], [8.351, 2.088, 1.579], [0.0, 6.264, 1.579], [4.176, 10.439, 1.579], [4.176, 2.088, 1.579], [4.176, 6.264, 1.579], [0.0, 0.0, 3.158], [8.351, 4.176, 3.158], [8.351, 8.351, 3.158], [4.176, 12.527, 3.158], [4.176, 4.176, 3.158], [4.176, 8.351, 3.158], [6.264, 0.0, 4.531], [6.264, 4.176, 4.531], [6.264, 8.351, 4.531], [2.088, 12.527, 4.531], [2.088, 4.176, 4.531], [2.088, 8.351, 4.531], [6.265, 10.435, 5.911], [6.231, 2.079, 5.903], [6.237, 6.277, 5.906], [2.105, 10.431, 5.909], [2.136, 2.103, 5.916], [2.136, 6.258, 5.928], [0.001, 2.049, 7.466], [0.014, 10.417, 7.482], [4.182, 10.422, 7.495], [4.188, 2.173, 7.542], [-0.001, 6.322, 7.489], [4.198, 6.211, 7.554], [7.66, 4.181, 8.745], [4.192, 0.012, 9.013], [-0.026, 12.492, 9.058], [4.192, 8.341, 9.093], [8.328, 8.38, 9.137], [3.918, 4.199, 9.284], [6.262, -0.004, 10.477], [2.09, 0.039, 10.503], [6.272, 4.202, 10.626], [2.097, 8.307, 10.578], [6.26, 8.366, 10.616], [0.051, 2.123, 11.851], [0.052, 6.226, 11.933], [4.175, 10.511, 11.965], [4.193, 2.108, 11.89], [8.278, 10.495, 12.018], [4.179, 6.212, 11.981], [2.066, 4.232, 13.783], [6.389, 0.597, 14.418], [0.409, 11.414, 16.282], [4.628, 10.997, 16.345], [3.948, 2.739, 15.984], [2.263, 6.876, 15.867], [8.177, 3.152, 15.951], [6.483, 7.204, 16.436], [2.274, 0.937, 19.888], [6.456, 0.877, 19.73], [4.845, 4.932, 19.789], [3.427, 9.118, 19.94], [0.671, 4.963, 19.809], [7.697, 9.222, 19.839], [4.049, 2.955, 24.456], [7.952, 2.864, 24.504], [5.777, 7.452, 23.082], [5.737, 11.326, 23.652], [1.561, 6.755, 23.775], [1.578, 11.146, 23.489]]}}], "notes_on_the_results": {"notes": ["in cell 1 the two interfaces together are rich in the semiconductor's anions, as the search could choose among a face's endings and add atoms; a real contact with fewer to draw on could have another barrier", "at electron barriers under 0.19 eV the Fermi level is inside r²SCAN's own conduction band, whose electrons may hold the barrier up", "in its cell the two crystals have mixed, so the interface isn't abrupt: the barrier there is that of the mixed layer found, and not of the contact's own crystal and face, and the interface energy includes the heat of that reaction, as far as this thin cell and short search let it go", "the search could add or remove atoms at the chemical potentials given, as if from a reservoir, and the interface energy includes what that gained; had the two crystals been their only source, with pure elements left over or the alloy's proportions shifted, the same cells would give −1.73 J/m², or less if those elements reacted in turn", "along (001) this ordered alloy is a stack of pure planes, and the search tried only three of each face's four endings, so which parent compound's layer meets the contact, and a surplus of up to a plane, may come from that limit or from only a slight preference"]}, "run_times": ["structure search with the learned potential PET-MAD (133 atoms): 1,158 s on 16 vCPUs (AMD EPYC).", "r²SCAN relaxation in our DFT code (133 atoms): 1,263 s on 16 vCPUs (AMD EPYC).", "r²SCAN single point in our DFT code (133 atoms): 379 s on 60 vCPUs (Intel Xeon)."]}